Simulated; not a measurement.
{"formula": "CaLaFeSnO6", "space_group": "Pc", "property": "dielectric response", "method": {"name": "r²SCAN+U (U = 2.5 eV on Fe) finite displacements for the vibrations and the Born charges, by forces and Berry phases, and HSE06 perturbation theory for the electronic permittivity, at 0 K, in its magnetic order", "program": "dft", "known_error": "In our tests of this method on magnetic insulators in which HSE06 gave a value, most of them with a U, the electronic permittivity was typically 5% from the measured one (12 crystals, whose mean errors reached 10%), and the static one typically 7% (15, many measured at room temperature, whose mean errors reached 21%)."}, "notes": ["Perturbation theory here doesn't take r²SCAN with spin, so the electronic permittivity is HSE06's, on the same structure.", "The indices and the reflectance, at normal incidence, hold well below the gap and above the vibrations, and the polarisability is by Clausius and Mossotti's relation. A single permittivity is a mean over directions, and the single index and the reflectance follow from the mean electronic permittivity. The principal indices are listed lowest first, and the birefringence is their spread.", "Tensors have x along a and y in the plane of a and b, and a Born tensor is that of the atom at its site's listed position, with a row for each direction of the field. An element's sites are numbered in the structure's order.", "The listed frequencies are harmonic, at Γ and transverse, with each degenerate set given once. Stability away from Γ wasn't calculated.", "The static permittivity is for a cell that keeps its shape, so it leaves out any part from a piezoelectric strain.", "The values leave out spin–orbit coupling.", "The remaining notes are on the crystal's structure and ground state.", "In our tests on oxides, the gap in r²SCAN with a U missed measured ones by 0.5 eV on average, and was about as often too wide as too narrow.", "r²SCAN+U can choose the wrong magnetic order, or give one to a crystal that really has none."], "structure": {"cell": {"a": 5.551, "b": 5.66, "c": 9.651, "beta": 124.93}, "sites": [["Ca", "2a", 0, 0.2006, 0], ["La", "2a", 0.477, 0.2898, 0.4995], ["Fe", "2a", 0.2374, 0.2495, 0.7507], ["Sn", "2a", 0.7356, 0.2498, 0.2487], ["O", "2a", 0.0765, 0.0383, 0.296], ["O", "2a", 0.3889, 0.4566, 0.2002], ["O", "2a", 0.48, 0.0425, 0.7035], ["O", "2a", 0.5799, 0.2753, 0.9974], ["O", "2a", 0.9038, 0.2201, 0.5017], ["O", "2a", 0.9914, 0.4534, 0.7988]], "relaxed_in": "r²SCAN+U (U = 2.5 eV on Fe)", "starting_structure": "a calculated one from the Materials Project"}, "values": {"static_permittivity": 22.9, "electronic_permittivity": 4.42, "ionic_permittivity": 18.5, "refractive_index": 2.1, "principal_refractive_indices": [2.093, 2.106, 2.109], "birefringence": 0.016, "reflectance_below_the_gap": 0.126, "electronic_polarisability_Å3_per_formula_unit": 15.8, "static_permittivity_tensor": [[21.8, 0, 0], [0, 21.9, 0], [0, 0, 25.1]], "electronic_permittivity_tensor": [[4.45, 0, 0], [0, 4.44, 0], [0, 0, 4.38]], "born_charges_e": [{"site": "Ca", "mean": 2.45, "tensor": [[2.5, 0.13, -0.02], [0.08, 2.46, -0.02], [0.01, -0.04, 2.37]]}, {"site": "La", "mean": 4.2, "tensor": [[4.36, 0.27, -0.04], [0.31, 4.17, -0.03], [0.02, -0.07, 4.08]]}, {"site": "Fe", "mean": 3.93, "tensor": [[3.93, 0.18, -0.25], [-0.05, 3.94, 0.11], [0.12, 0.09, 3.92]]}, {"site": "Sn", "mean": 4.44, "tensor": [[4.41, 0.25, 0.34], [-0.11, 4.46, -0.08], [-0.21, -0.12, 4.44]]}, {"site": "O1", "mean": -2.54, "tensor": [[-2.58, 0.48, -0.17], [0.53, -2.91, -0.4], [-0.17, -0.41, -2.14]]}, {"site": "O2", "mean": -2.46, "tensor": [[-2.57, 0.52, 0.27], [0.53, -2.7, 0.07], [0.31, 0.07, -2.1]]}, {"site": "O3", "mean": -2.54, "tensor": [[-2.7, 0.48, 0.25], [0.54, -2.79, 0.29], [0.29, 0.34, -2.13]]}, {"site": "O4", "mean": -2.47, "tensor": [[-1.94, 0.13, -0.1], [0.19, -2.28, -0.04], [-0.09, -0.03, -3.18]]}, {"site": "O5", "mean": -2.55, "tensor": [[-2.73, 0.17, -0.08], [0.2, -1.75, -0.03], [-0.09, -0.03, -3.17]]}, {"site": "O6", "mean": -2.46, "tensor": [[-2.69, 0.55, -0.21], [0.53, -2.6, -0.17], [-0.19, -0.14, -2.09]]}], "infrared_active_frequencies_cm-1": [96, 97, 107, 133, 141, 145, 149, 158, 163, 164, 167, 167, 171, 172, 197, 202, 219, 222, 232, 232, 245, 250, 258, 260, 273, 282, 284, 288, 291, 298, 305, 320, 328, 331, 332, 341, 345, 357, 398, 410, 412, 417, 425, 447, 469, 476, 476, 505, 546, 551, 559, 568, 570, 584, 640, 674, 693], "permittivity_that_each_adds": [0.24, 0.28, 0.01, 1.15, 0.04, 0.05, 1.26, 0.99, 1.56, 0.47, 0.13, 0.83, 0.0, 0.02, 0.19, 0.07, 0.55, 0.01, 0.19, 0.08, 1.52, 1.57, 1.04, 0.42, 0.0, 0.1, 0.39, 1.53, 0.07, 0.07, 0.04, 0.04, 0.1, 0.0, 1.02, 0.87, 0.01, 0.63, 0.04, 0.04, 0.02, 0.03, 0.0, 0.0, 0.0, 0.01, 0.0, 0.04, 0.02, 0.0, 0.26, 0.26, 0.01, 0.19, 0.0, 0.0, 0.0], "other_optical_frequencies_cm-1": [], "highest_polar_longitudinal_frequency_cm-1": 693}, "ground_state": {"method": "r²SCAN+U", "program": "dft", "energy_above_hull_meV_per_atom": 30, "magnetic_order": "antiferromagnetic"}, "notes_on_the_results": {"notes": ["Of the 18.5 that the ions add to the mean permittivity, 1.57 comes from the vibration at 250 cm⁻¹ (kinetic energy 40% O, 32% Fe and 22% Sn), 1.56 from that at 163 cm⁻¹ (30% La, 28% O, 22% Ca and 16% Sn) and 1.53 from that at 288 cm⁻¹ (59% O, 30% Sn and 10% Fe). The lowest vibration that adds 0.1 or more is at 96 cm⁻¹ (56% La, 22% Sn and 13% O), and adds 0.24. The polar vibrations' mean frequency, weighted by what each adds and taken over inverse squares, is 196 cm⁻¹.", "The lowest optical vibration's kinetic energy is 56% La, 22% Sn and 13% O, and the highest one's 100% O.", "For comparison, the crystal was relaxed again and calculated wholly in PBEsol, with a U of 3.5 eV on Fe. Its volume there is 0.8% smaller. Its gap on the k-mesh is then 2.13 eV. That gives a mean electronic permittivity of 5.41 and a static one of 25.5, with the lowest vibration at 92 cm⁻¹. That relaxation, and any run in PBEsol with phonons or Berry phases, count in this record's times, but not in its values."]}, "run_times": {"this_property": ["r²SCAN+U finite-difference Γ-point phonons with their ground state (40 atoms, 32 k-points, spin-polarised): 51 min on 16 vCPUs (AMD EPYC).", "r²SCAN+U single point with Berry-phase polarisation, 48 runs (40 atoms, 48 k-points, spin-polarised): 2.0 to 13 min each on 4 vCPUs, summing to 3.7 h.", "r²SCAN+U single point with Berry-phase polarisation, 11 runs (40 atoms, 48 k-points, spin-polarised): 41 to 72 s each on 16 vCPUs (AMD EPYC), summing to 11 min.", "r²SCAN+U single point with Berry-phase polarisation, 2 runs (40 atoms, 48 k-points, spin-polarised): 5 s each on one H100 GPU.", "HSE06 single point (40 atoms, 12 k-points, spin-polarised): 2.0 min on 16 vCPUs (AMD EPYC).", "HSE06 DFPT permittivity and Born charges with their ground state (40 atoms, 12 k-points, further k-points of its own for the field's response, spin-polarised): 11 min on 32 vCPUs (AMD EPYC).", "PBEsol+U single point, 2 runs (40 atoms, spin-polarised): 29 s (16 k-points) and 4.2 min (75 k-points) on 4 vCPUs (AMD EPYC).", "PBEsol+U relaxation (40 atoms, 16 k-points, spin-polarised, 5 steps): 77 s on 4 vCPUs (Intel Xeon 6975P-C).", "PBEsol+U single point with band energies (40 atoms, 75 k-points, bands at 69 k-points, spin-polarised): 4.2 min on 4 vCPUs (Intel Xeon 6975P-C).", "PBEsol+U single point with band energies, 2 runs (40 atoms, 75 k-points, spin-polarised): 39 s (bands at 10 k-points) and 58 s (bands at 54 k-points) on 16 vCPUs (AMD EPYC).", "PBEsol+U DFPT Γ-point phonons, permittivity and Born charges with their ground state (40 atoms, 32 k-points, further k-points of its own for the field's response, spin-polarised): 6.2 min on 16 vCPUs (AMD EPYC).", "Together these used 40 vCPU-hours and 11 s of an H100."]}}